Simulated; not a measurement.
{"formula": "Ca3Ag8Ga3", "space_group": "Immm", "property": "orbital make-up of the electronic states", "method": {"name": "r²SCAN, with Löwdin's projections of the states", "program": "our DFT code", "known_error": "In our tests on 61 crystals, our DFT code and VASP agreed within 0.05 eV on a centre and 1 point on a share nine times in ten, but another choice of orbitals often changes a share by 10 to 60% of itself, and typically moves a centre by 0.1 eV, or by 0.3 for an early metal's d and 0.7 for a metal's p."}, "notes": ["Our DFT code projects the states on free atoms' orbitals, made orthogonal by Löwdin's method, and our own script averages over energy, so counts and shares are approximate.", "A shell's centre is the mean energy of the middle 80% of its filled states, over all its element's atoms, and its marks are the means around their 10% and 90% points. Its count includes its share of the bonds, so a formally empty shell has one too.", "Energies are from the Fermi level, and states are counted down to −12 eV, or −17 for Ga 4s and Ga 4p. A shell may have gaps between its marks, so its centre is a mean and needn't be a level. Weight in a distant band can pull a mark far out, and the centre too.", "Densities of states are of both spins, and are converged to about 5%, except beside narrow peaks and in dips. Those at the Fermi level are averaged over about 0.1 eV, so beside a steep edge they take in its tail.", "The rest of the states lies in shells that aren't named, such as most elements' outer s, or in no orbital, as between the atoms. Most metals' empty p shells aren't projected on, so their neighbours' counts and shares take in part of that weight.", "The empty d shell of Ca is projected on for the shares, and not for the counts.", "The d shell of Ca is wide enough to take in part of the neighbours' states, so its weight at the Fermi level can be too high."], "structure": {"cell": {"a": 4.535, "b": 9.759, "c": 13.183}, "sites": [["Ca", "2a", 0, 0, 0], ["Ca", "4i", 0, 0, 0.3035], ["Ag", "8l", 0, 0.2893, 0.1239], ["Ag", "8l", 0, 0.3595, 0.3323], ["Ga", "2d", 0.5, 0, 0.5], ["Ga", "4h", 0, 0.2065, 0.5]], "relaxed_in": "r²SCAN", "starting_structure": "a calculated one from the Alexandria database"}, "values": {"filled_shells": {"Ag 4d": {"electrons_per_atom": 9.8, "centre_eV": -5.07, "lower_mark_eV": -6.0, "upper_mark_eV": -3.9}, "Ga 4s": {"electrons_per_atom": 1.5, "centre_eV": -6.17, "lower_mark_eV": -9.0, "upper_mark_eV": -1.3}, "Ga 4p": {"electrons_per_atom": 2.6, "centre_eV": -2.97, "lower_mark_eV": -6.7, "upper_mark_eV": -0.4}}, "states_at_the_fermi_level_per_eV_per_atom": 0.45, "mean_states_per_eV_per_atom_in_ranges_from_the_fermi_level": {"−1.5 to 0 eV": 0.35, "−0.3 to 0 eV": 0.37, "0 to 0.3 eV": 0.44, "0 to 1.5 eV": 0.4}, "shares_at_the_fermi_level_percent": {"Ga 4p": 32, "Ca 3d": 23, "Ag 4d": 7, "Ga 4s": 4, "the rest": 34}, "states_at_the_fermi_level_per_eV_per_atom_of_its_element": {"Ca 3d": 0.48, "Ag 4d": 0.052, "Ga 4s": 0.088, "Ga 4p": 0.68}}, "ground_state": {"method": "r²SCAN", "program": "our DFT code", "energy_above_hull_meV_per_atom": 85, "magnetic_order": "none"}, "notes_on_the_results": {"notes": ["Within 1.5 eV of the Fermi level the density of states, per eV and atom and averaged over about 0.1 eV, is highest (0.47) at +0.05 eV. Within 1.5 eV of the Fermi level it is lowest (0.31) at −1.35 eV."]}, "run_times": {"this_property": ["Our DFT code, r²SCAN single point with density of states, 2 runs (14 atoms, 9×9×9 k-mesh, 16×16×16 k-mesh for the density of states): 99 s to 2.9 min each on 16 vCPUs.", "Of these, the runs added for the analysis of the shells (methods run: r²SCAN) used 47 vCPU-minutes.", "Of these, the runs added for the analysis of the Fermi level (methods run: r²SCAN) used 26 vCPU-minutes.", "A calculation may also rest on runs that weren't added for it."]}}